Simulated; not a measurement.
{"formula": "Rb3Ag2NiF9", "space_group": "P-3m1", "property": "magnetic moments under pressure", "method": {"name": "r²SCAN+U (U = 2.4 eV on Ni), from cells of slightly less and more volume with the shape and atoms relaxed, at 0 K", "program": "dft", "known_error": "In our tests of r²SCAN on three strongly magnetic metals, the net moment's fall with pressure was within 12% of the measured one in two of them, but three times too small in YFe₂, and in 29 crystals whose d ln m/d ln V was 1 or more, another meta-GGA found no magnetic order in half, and typically differed by a factor of two in the rest."}, "notes": ["The remaining notes are on the crystal's structure and ground state.", "r²SCAN+U can choose the wrong magnetic order, or give one to a crystal that really has none."], "caution": "The crystal's structure or ground state is in some doubt; see the notes after the results.", "structure": {"cell": {"a": 6.02, "c": 7.382}, "sites": [["Rb", "1a", 0, 0, 0], ["Rb", "2d", "1/3", "2/3", 0.3336], ["Ag", "2d", "1/3", "2/3", 0.8222], ["Ni", "1b", 0, 0, 0.5], ["F", "3e", 0.5, 0, 0], ["F", "6i", 0.1559, 0.8441, 0.6543]], "relaxed_in": "r²SCAN+U (U = 2.4 eV on Ni)", "starting_structure": "a calculated one from the Alexandria database"}, "values": {"log_moment_slope_with_log_volume": 0.19, "hydrostatic_bulk_modulus_GPa": 72.0}, "ground_state": {"method": "r²SCAN+U", "program": "dft", "energy_above_hull_meV_per_atom": 6, "magnetic_order": "ferrimagnetic"}, "notes_on_the_results": {"notes": ["With 2% less and more volume (steps of 0.02 in ln V), and the shape and atoms relaxed, in the same magnetic order, the pressure changes by +1.51 and −1.37 GPa, which is a bulk modulus of 72.0 GPa. Each 1% of volume changes a by 0.33% and c by 0.34%.", "The integral of the spin density's size, which is 0.24 μB per atom, changes by −0.39% when squeezed and by +0.38% when stretched, so d ln m/d ln V is 0.19.", "The remaining notes are on the crystal's structure and ground state.", "The ground state's Fermi level lies about 1.0 eV below a gap of about 3.0 eV, with 2 holes between them for every 15 atoms.", "The crystal comes out as a metal with its U, which suits insulators: a U favours moments, and an order of charges or orbitals that would open a gap can be missed."]}, "run_times": {"this_property": ["r²SCAN+U relaxation in a fixed cell, 5 runs (15 atoms, 448 k-points, spin-polarised): from 19 s (2 steps) to 63 s (4 steps) on 16 vCPUs, summing to 3.3 min."]}}